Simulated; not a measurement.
{"formula": "AgCu(SO4)2", "space_group": "R-3", "property": "effective masses", "method": {"name": "r²SCAN without spin–orbit coupling or phonons, as the bare bands' conductivity masses, averaged over each edge's carriers at 300 K", "program": "The DFT code and BoltzTraP2 26.3.1"}, "notes": ["A carrier's mass is the harmonic mean over directions.", "The distance to the next band is the least at one k-point, among the states within 0.1 eV of the edge.", "A density-of-states mass is that of one band with both spins which would hold as many carriers.", "The moments are held in their order, which a real crystal may have lost at 300 K. Another order, even of nearly the same energy, can halve or double a heavy mass.", "Coordinates of k are in the reciprocal axes of the conventional cell.", "The remaining notes are on the crystal's structure and ground state.", "r²SCAN binds monovalent Cu in oxides too weakly against divalent Cu and the metal, by about 0.1 eV for each Cu atom in our test against measurement. So it makes Cu₂O unstable against CuO and Cu, though the real one is stable.", "r²SCAN can choose the wrong magnetic order, or give one to a crystal that really has none."], "caution": "Some of these results are doubtful; see the notes after them.", "structure": {"cell": {"a": 4.656, "c": 21.905}, "sites": [["Ag", "3a", 0, 0, 0], ["Cu", "3b", 0, 0, 0.5], ["S", "6c", 0, 0, 0.2435], ["O", "6c", 0, 0, 0.3103], ["O", "18f", 0.0159, 0.3099, 0.2216]], "relaxed_in": "r²SCAN", "starting_structure": "a calculated one from the Alexandria database"}, "values": {"electron_mass_mₑ": 3.4, "electron_masses_by_direction_mₑ": {"in the ab plane": 4.4, "along c": 2.3}, "electron_density_of_states_mass_mₑ": 5.0, "effective_density_of_conduction_states_at_300_K_per_cm3": 2.8e+20, "conduction_bottom_at": "zone-boundary point k = (0.5, 0, 0.5)", "distance_to_the_next_conduction_band_of_its_spin_eV": 0.06, "distance_to_the_conduction_bottom_of_the_other_spin_eV": 3.65, "hole_mass_mₑ": 4.3, "hole_masses_by_direction_mₑ": {"in the ab plane": 4.7, "along c": 3.6}, "hole_density_of_states_mass_mₑ": 7.3, "effective_density_of_valence_states_at_300_K_per_cm3": 4.9e+20, "valence_top_at": "zone-boundary point k = (0, 0, 1.5)", "distance_to_the_next_valence_band_of_its_spin_eV": 0.0, "distance_to_the_valence_top_of_the_other_spin_eV": 0.06}, "ground_state": {"method": "r²SCAN", "program": "dft", "energy_above_hull_meV_per_atom": 41, "magnetic_order": "ferromagnetic", "kind_of_order_is_decided_in_this_method": false}, "notes_on_the_results": {"notes": ["Two bands of one spin meet at the valence top, to within 5 meV.", "HSE06 puts the valence top at zone-boundary point k = (0.5, 0, 0.5), so the holes' masses may differ from these.", "The gap of these bands, 0.49 eV, is well under HSE06's, 1.39, but HSE06 can overstate the gaps of such compounds, so either may be the nearer.", "The real crystal may be a metal, without these band edges.", "The remaining notes are on the crystal's structure and ground state.", "The magnetic order is undecided, since the lowest states are too close to rank with confidence.", "The gap depends on the order: in r²SCAN and on the same k-points, another state, with opposed spins and no net moment, has a gap that is 0.13 eV wider.", "Without a U, the gap in r²SCAN of a compound with moments on an open d shell can be several times too narrow."], "on_the_method": {"known_error": "We have no test on magnets or on bands as narrow as its electrons' and holes', whose masses depend strongly on the functional, and whose real carriers often hop as small polarons."}}, "run_times": {"this_property": ["r²SCAN single point with band energies, 5 runs (12 atoms, 256 k-points, spin-polarised): from 12 s (bands at 68 k-points) to 18 s (bands at 320 k-points) on 16 vCPUs (AMD EPYC), summing to 79 s.", "BoltzTraP2, band interpolation and Boltzmann transport (12 atoms, 8 bands, 590 irreducible k-points): 12 s on 4 vCPUs (AMD EPYC).", "Together these used 22 vCPU-minutes."]}}